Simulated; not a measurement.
{"formula": "CuCrHfS4", "space_group": "Imma", "property": "Bader charges", "method": {"name": "r²SCAN, with Bader's analysis of the density", "program": "our DFT code", "known_error": "In our tests on over 100 crystals, our DFT code's and VASP's mean charges of an element differed by 0.01 e in the median, and by about 0.3 e at most, in perchlorates, where our DFT code's match a calculation with all the electrons."}, "notes": ["Sites are numbered by element in the order of the structure's list, and are given only where an element's atoms differ by 0.05 e or more.", "A Bader charge is not an oxidation state: in a salt it's usually smaller, and in an alloy it also counts how the atoms share the space.", "Our own script averages the atoms' charges, and gives any maximum of the density on a bond between two like atoms of a non-metal or metalloid to those atoms.", "The values leave out spin–orbit coupling.", "The remaining notes are on the crystal's structure and ground state.", "r²SCAN can choose the wrong magnetic order, or give one to a crystal that really has none."], "caution": "The crystal's structure or ground state is in some doubt; see the notes after the results.", "structure": {"cell": {"a": 7.184, "b": 7.208, "c": 10.077}, "sites": [["Cu", "4e", 0, 0.25, 0.6302], ["Cr", "4c", 0.25, 0.25, 0.25], ["Hf", "4a", 0, 0, 0], ["S", "8h", 0, 0.0201, 0.2507], ["S", "8i", 0.2473, 0.25, 0.0075]], "relaxed_in": "r²SCAN", "starting_structure": "a calculated one from the Materials Project"}, "values": {"mean_charges_e": {"Cu": 0.61, "Cr": 1.4, "Hf": 2.24, "S": -1.06}, "charges_of_unlike_sites_e": {"S1": -1.03, "S2": -1.09}, "mean_basin_volumes_Å3": {"Cu": 13.9, "Cr": 9.9, "Hf": 12.0, "S": 23.7}}, "ground_state": {"method": "r²SCAN", "program": "our DFT code", "energy_above_hull_meV_per_atom": 0, "magnetic_order": "antiferromagnetic"}, "notes_on_the_results": {"notes": ["The remaining notes are on the crystal's structure and ground state.", "The crystal's relaxation began in space group Ima2 with 14 atoms in the primitive cell, and ended within 0.03 Å of the higher symmetry of space group Imma.", "Without a U, the gap in r²SCAN of a compound with moments on an open d shell can be several times too narrow."]}, "run_times": {"this_property": ["Our DFT code, r²SCAN single point with Bader charges (28 atoms, 72 k-points, spin-polarised): 91 s on 16 vCPUs (AMD EPYC)."]}}